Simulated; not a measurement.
{"formula": "Li3NiCoMnO6", "space_group": "C2", "property": "the electronic and static permittivities, Born charges and optical vibrations at Γ", "method": {"name": "the dielectric response, starting from the crystal as relaxed in RPBE", "program": "our DFT code", "run_in": "RPBE", "as_run": ["Our DFT code calculated the response to a field and the vibrations at Γ by perturbation theory in RPBE, for the relaxed crystal, in its magnetic order."], "by_quantity": ["birefringence: RPBE, of the electrons alone, at long wavelengths; in size", "refractive index: RPBE, of the electrons alone, at long wavelengths"], "in_general": "Perturbation theory gives the electronic permittivity and, except in most magnets, the Born charges. Where it can't take the ground state's functional, another stands in. Harmonic vibrations give the ions' part. Against measurements, r²SCAN's electronic permittivity was typically 5% off (HSE06's 2%), at worst 31% high or 66% low, and the top frequency 3%. Across 120 crystals, r²SCAN's static permittivity was typically 4% off below 20, and 21% above. Our DFT code gives the electrons' response and force constants. A repeat uses VASP. Our own scripts take slopes where runs give only forces or Berry phases, impose symmetry and sum rules, find the modes, and apply Gonze and Lee's formulas.", "caveats": ["In our tests r²SCAN's ε∞ was 7% above measurement in GaAs, but 29% in Cu₂O, whose band edge has d states.", "The real crystal has Ni, Co and Mn mixed on one site. This is an ordered model of it."]}, "notes": ["Our DFT code calculated the response to a field and the vibrations at Γ by perturbation theory in RPBE, for the relaxed crystal, in its magnetic order."], "caution": "Some of these results are doubtful; see the notes after them.", "structure": {"cell": {"a": 5.059, "b": 8.718, "c": 5.123, "beta": 109.36}, "sites": [["Li", "2a", 0, 0, 0], ["Li", "2a", 0, 0.3326, 0], ["Li", "2a", 0, 0.6726, 0], ["Ni", "2b", 0, 0.1677, 0.5], ["Co", "2b", 0, 0.8337, 0.5], ["Mn", "2b", 0, 0.5, 0.5], ["O", "4c", 0.2221, 0.6655, 0.7238], ["O", "4c", 0.2486, 0.4917, 0.2811], ["O", "4c", 0.2502, 0.344, 0.7224]], "relaxed_in": "RPBE", "starting_structure": "a calculated one from the Materials Project"}, "values": {"electronic_permittivity": 7.68, "static_permittivity": 22.3, "refractive_index": 2.771, "birefringence": 0.966, "lowest_optical_vibration_at_Γ_in_cm⁻¹": 164, "highest_vibration_at_Γ_without_the_longitudinal_shift_in_cm⁻¹": 551, "highest_vibration_at_Γ_with_the_longitudinal_shift_in_cm⁻¹": 600}, "notes_on_the_results": {"notes": ["Electronic permittivity ε∞, with the ions held: 9.25 along b, and from 4.40 to 9.39 in the plane of a and c, with a mean of 7.68. Well below the gap and above the vibrations, the mean gives a refractive index of 2.771, and the birefringence is 0.966. In RPBE, whose gaps are usually too narrow, the least direct gap is only 1.00 eV, so the index and the figures that follow from it may be too large. In our tests r²SCAN's ε∞ was 7% above measurement in GaAs, but 29% in Cu₂O, whose band edge has d states.", "Born charges in e, as means over directions, with their range over an element's sites: Li +1.34 to +1.36, Ni +1.75, Co +1.89, Mn +4.14, O −2.02 to −1.94.", "Static permittivity, with the ions free and the cell held: 24.2 along b, and from 14.7 to 27.9 in the plane of a and c, with a mean of 22.3. Of the 14.6 that the ions add to the mean, 2.49 comes from the vibration at 164 cm⁻¹ (kinetic energy 44% Li and 36% Ni), 2.22 from that at 199 cm⁻¹ (92% Li) and 1.58 from that at 177 cm⁻¹ (52% Li and 30% Ni). The polar vibrations' mean frequency, weighted by what each adds and taken over inverse squares, is 232 cm⁻¹.", "Optical vibrations at Γ, without the longitudinal shift, run from 164 to 551 cm⁻¹, and number 33. The lowest one's kinetic energy is 44% Li and 36% Ni, and the highest one's 100% O. With the field that a long polar wave brings, the highest frequency in any direction is 600 cm⁻¹, and that vibration's kinetic energy is 54% O and 33% Li."], "on_the_method": {"caveats": ["In RPBE, whose gaps are usually too narrow, the least direct gap is only 1.00 eV, so the index and the figures that follow from it may be too large."]}}, "run_times": {"this_calculation": ["Our DFT code, RPBE DFPT Γ-point phonons, permittivity and Born charges with their ground state (24 atoms, 108 k-points, 144-point k-mesh for the field's response in a reduced basis, spin-polarised): 22 min on 16 vCPUs (AMD EPYC)."]}}